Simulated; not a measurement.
{"step": "SiH2I2* → SiH2I* + I*", "covered_by": "PF3*, 3 in the cell, or 2.9 a nm²", "face": "δ-Ni₂Si(100)", "about": "Part of a network of reactions for the thermal atomic layer deposition of Ni2Si on itself. The slab was cut from the crystal at rev-vdW-DF2's lattice (a = 5.016, b = 3.715, c = 7.040 Å), and is 6.9 Å thick, with its lowest 44% of atoms held and Ni outermost. In rev-vdW-DF2 it had the lowest surface energy, by only 1 to 3%, of 57 endings of 9 low-index faces that aren't polar, each in its smallest cell, at chemical potentials midway between those of the film's equilibria with its two neighbouring solids. In rev-vdW-DF2's tests of this slab with Cl, CO and an adatom, a finer k-mesh than the energies' moved an energy of adsorption by up to 0.007 eV (0.5%), a wider cell (where the site was the same) by 0.009 eV (0.7%), and more held layers by 0.07 eV (5.0%), where the percentages are of those energies' mean size. The film is taken to be this form of the crystal, though it may grow in another, or be amorphous.", "method": "Plane-wave PAW DFT in our DFT code. rev-vdW-DF2 made the structures and vibrations, from starts that learned potentials proposed, and r²SCAN+rVV10, optB88-vdW and RPBE are single points on those structures. optB88-vdW is close kin to rev-vdW-DF2, so their agreement shows little. RPBE has no dispersion, so it binds large fragments too weakly, to the slab and to each other. A star marks what is adsorbed. Energies are electronic, with no zero-point energy unless they say so. PET-MAD ran with D3 dispersion. The slab is Ni48Si24, with its lowest 32 atoms held, in a cell of 1.05 nm² by 25 Å, with a dipole correction. Its k-mesh is 2×2 shifted for structures and 3×3 for energies, which are extrapolated from a Gaussian smearing of 0.2 eV. Each energy had a search for lower electronic states. rev-vdW-DF2's also tested for a magnet, and the other methods have spin only where it found one. In a bond or a structure the slab's atoms are marked (s) and the layer's (l), and z is from the slab's highest atom under the layer alone. Atoms count as bonded within 1.22 times the sum of their covalent radii plus 0.1 Å, and hollows of different stacking aren't told apart. Wavenumbers are with the slab held still, so by the reduced mass the stretch of a bond to one of its atoms is too low, by up to about half where that atom is much the lighter. The layer is held still too, so the stretch of a heavy atom's bond to one of its light atoms can be several times too low. The layer's copies are spectators, and whatever the equation names is added to them. Every structure has that same count, which stay whole on the slab but are arranged anew, and its energy is taken against the layer alone, as its own search arranged it, which needn't be the lowest way. What is added can squeeze the spectators into the rest of a small cell, which can cost more than on a wide face at this coverage. Only a metal atom that is added, bare or in a complex, may bond to spectators, and not if one of its ligands is their like. Any other bond to one counts as another species, and so as another step. Whether such a layer would form, or last at a process's temperature, isn't tested here. Each reactant and product is at its lowest found, in a cell of its own with the whole layer. But SiH2I2* was sought by landing the free molecule, so a lower form may lie behind a barrier. A path may pass through such a form, and the values still count from the given one.", "the_layer_alone_in_rev-vdW-DF2": {"copies_by_their_bonds": {"P to 1 Ni": 3}}, "search": "The learned potential PET-MAD began 18 scans and 40 guesses with the bonds half made, tried tops in 80 further arrangements of the spectators, and refined the lowest. DFT tried 3 of its lowest paths, and a lower one may exist. Moves between sites, of the spectators too, are taken to be faster than the step.", "known_errors": ["Against 15 barriers of small molecules on Ru, Rh, Ir and NiAl, derived from measurements (three are those of functionals that match molecular beams, one of them RPBE), the mean absolute error was 0.41 eV (46% of the mean size) in rev-vdW-DF2, 0.50 (55%) in r²SCAN+rVV10, 0.35 (39%) in optB88-vdW and 0.16 (18%) in RPBE. On average rev-vdW-DF2 put the 7 from the gas 0.56 eV (77%) too low, the 5 splittings on the surface 0.29 eV (31%) too low and the 3 recombinations 0.28 eV (22%) too high. In rev-vdW-DF2, 29 differences between them of over 0.2 eV (0.87 on average) were 58% off, and 86% had the right sign. So rev-vdW-DF2 missed our pass mark (0.2 eV and 25%, with differences under 50% off and 85% right in sign). RPBE met it. Trends between faces are barely tested. No measured case had a halogen, a precursor or a large ligand, or was on Mo or a silicide.", "That check is of clean faces. Among spectators only two values were checked, water's binding among O on Ru and CO's barrier to burning among O on Rh (with 0.44 of a layer, against the measured 0.5), and the mean absolute error was 0.18 eV (20% of the mean size) in rev-vdW-DF2, 0.33 (37%) in r²SCAN+rVV10, 0.18 (21%) in optB88-vdW and 0.27 (30%) in RPBE. These are too few for a pass.", "A lower arrangement may exist. A fragment that is no step's reactant has seldom had such a start.", "Of 161 random states and tops on covered faces, a search twice as long from another seed found one lower by over 0.1 eV for 29 (18%), by 1.12 eV at most, and only a higher one for 25. It found one for 1 of the 2 that had none.", "In 14 random cases with no spin in the narrower cells, VASP's r²SCAN+rVV10 gave the saddles' heights over their two ends within 0.008 eV of this program's on average (1.0% of their mean size), and 0.04 eV at worst."], "outcome": "The top is a saddle that was converged on DFT's forces, with a negative curvature along its mode. DFT relaxations from its two sides gave the structures before and after it. Those could stop at 0.05 eV/Å, so either may be a shelf and no true minimum.", "top_above_the_reactants_eV": {"covered": {"rev-vdW-DF2": 0.32, "r²SCAN+rVV10": 0.38, "optB88-vdW": 0.28, "RPBE": 0.33, "range": "0.10 eV, 31% of their mean size (0.10 eV without RPBE)"}, "clean": {"rev-vdW-DF2": 0.3, "r²SCAN+rVV10": 0.34, "optB88-vdW": 0.27, "RPBE": 0.26}}, "top_above_the_free_molecule_eV": {"covered": {"rev-vdW-DF2": -1.94, "r²SCAN+rVV10": -2.05, "optB88-vdW": -1.97, "RPBE": -0.12, "range": "1.93 eV, 127% of their mean size (0.11 eV without RPBE)", "signs": "agree"}, "clean": {"rev-vdW-DF2": -2.34, "r²SCAN+rVV10": -2.51, "optB88-vdW": -2.25, "RPBE": -1.08}}, "top_above_the_products_eV": {"covered": {"rev-vdW-DF2": 1.08, "r²SCAN+rVV10": 1.23, "optB88-vdW": 1.02, "RPBE": 1.2, "range": "0.21 eV, 19% of their mean size (0.21 eV without RPBE)"}, "clean": {"rev-vdW-DF2": 1.3, "r²SCAN+rVV10": 1.58, "optB88-vdW": 1.15, "RPBE": 1.29}}, "reaction_energy_eV": {"covered": {"rev-vdW-DF2": -0.76, "r²SCAN+rVV10": -0.85, "optB88-vdW": -0.74, "RPBE": -0.88, "range": "0.14 eV, 17% of their mean size (0.11 eV without RPBE)", "signs": "agree"}}, "rise_of_the_top_from_the_clean_face_eV": {"rev-vdW-DF2": 0.4, "r²SCAN+rVV10": 0.46, "optB88-vdW": 0.28, "RPBE": 0.97, "range": "0.69 eV, 131% of their mean size (0.18 eV without RPBE)", "signs": "agree"}, "entrance": "PET-MAD pressed the molecule through the layer onto the slab and lifted it off in several ways, and DFT relaxed only the highest point of the lowest one or two, with the height of its centre held and springs that keep its bonds from stretching far, which can raise it. A point whose layer then moved by over 0.8 Å is passed over, so the easiest way in may be lower. It lay 3.8 Å from the slab, and at -0.37 eV against the free molecule in rev-vdW-DF2. So no clear barrier over the gas was seen, but the potential may hide one further in. The layer moved by up to 0.6 Å in that relaxation, so a point further in may lie higher.", "rates": {"about": "By transition-state theory, at kT/h over the highest in free energy of the top and the two sides, with no tunnelling, diffusion or count of equivalent paths. Where two fragments meet, a constant is per site, and is to be multiplied by both coverages. The adsorbate's atoms vibrate harmonically on a rigid slab, with imaginary modes and those under 50 cm⁻¹ raised to that, which understates the entropy of what is loosely bound. They leave out the layer's own vibrations and the entropy of its arrangements.", "°C": [200, 300, 400], "forward": {"rev-vdW-DF2_zero_point_change_to_the_top_eV": 0.0, "rev-vdW-DF2_prefactor_over_the_top_at_300_°C_per_s": "2.5e+12", "log10_rate_constant_per_s": {"rev-vdW-DF2": [9.0, 9.6, 10.0], "r²SCAN+rVV10": [8.4, 9.1, 9.6], "optB88-vdW": [9.4, 9.9, 10.3], "RPBE": [9.0, 9.6, 10.0], "range": [1.0, 0.8, 0.7], "range_without_RPBE": [1.0, 0.8, 0.7]}}, "backward": {"rev-vdW-DF2_zero_point_change_to_the_top_eV": 0.0, "rev-vdW-DF2_prefactor_over_the_top_at_300_°C_per_s": "1.3e+12", "log10_rate_constant_per_s": {"rev-vdW-DF2": [0.6, 2.6, 4.0], "r²SCAN+rVV10": [-0.9, 1.4, 3.0], "optB88-vdW": [1.3, 3.2, 4.5], "RPBE": [-0.7, 1.6, 3.2], "range": [2.2, 1.8, 1.5], "range_without_RPBE": [2.2, 1.8, 1.5]}}, "from_the_gas": {"about": "Of an ideal gas that is trapped at every collision, and then either leaves or takes this step, on 15 sites a nm². It assumes a free way to where the path begins, which may be a ready hole in the layer, so the real chance may be orders of magnitude lower.", "collisions_per_site_and_s_at_10_Pa": [4800.0, 4400.0, 4000.0], "log10_chance_per_collision_if_the_way_in_is_free": {"rev-vdW-DF2": [0.0, 0.0, 0.0], "r²SCAN+rVV10": [0.0, 0.0, 0.0], "optB88-vdW": [0.0, 0.0, 0.0], "RPBE": [-4.6, -4.7, -4.7], "range": [4.6, 4.7, 4.7], "range_without_RPBE": [0.0, 0.0, 0.0]}}}, "in_rev-vdW-DF2": {"apart": {"SiH2I2*": "I to 1 Ni; Si to 2 Ni; H to 1 Ni; I to 2 Ni", "I*": "I to 2 Ni", "SiH2I*": "Si to 2 Ni; H to 1 Ni; I to 2 Ni"}, "along_the_path": {"before": {"eV_against_the_top_on_the_structures_mesh": -0.26, "parting_Si2–I5_Å": 3.08, "bonded": "I to 1 Ni; Si to 2 Ni; H to 1 Ni; I to 2 Ni"}, "top": {"eV_against_the_top_on_the_structures_mesh": 0.0, "parting_Si2–I5_Å": 3.65, "bonded": "I to 1 Ni; Si to 2 Ni; H to 1 Ni; I to 1 Ni and 1 Si"}, "after": {"eV_against_the_top_on_the_structures_mesh": -0.22, "parting_Si2–I5_Å": 4.36, "bonded": "I to 2 Ni; Si to 2 Ni; H to 1 Ni; I to 1 Ni and 1 Si"}}, "at_the_top": {"bonds_to_the_slab_Å": {"I1–Ni(s)": [2.58], "Si2–Ni(s)": [2.26, 2.28], "H4–Ni(s)": [1.61], "I5–Ni(s)": [2.51], "I5–Si(s)": [3.02]}, "own_bonds_Å": {"I1–Si2": 2.6, "Si2–H3": 1.5, "Si2–H4": 1.66}, "bader_charge_e": -0.01, "bader_charges_e": {"I1": -0.25, "Si2": 1.52, "H3": -0.59, "H4": -0.47, "I5": -0.22}, "work_function_eV": {"the_layer_alone": 5.45, "with_it": 5.17}, "wavenumbers_cm-1": "37i 43 71 85 99 120 195 232 312 413 545 664 1180 1536 2129", "to_the_nearest_spectators_Å": ["I1–F(l) 3.14", "Si2–F(l) 3.29", "I1–F(l) 3.43"], "structure_Å": "I1 0.00 0.00 2.01; Si2 1.21 -2.26 1.58; H3 1.59 -2.58 2.98; H4 2.64 -1.55 1.11; I5 -2.35 -3.01 1.87; Ni(s) -0.42 0.56 -0.48; Ni(s) 2.30 -1.97 -0.40; Ni(s) 0.45 -3.69 0.00; Si(s) -3.73 -2.92 -0.81; Ni(s) -2.15 -1.37 -0.01; F(l) -2.37 1.97 2.60; F(l) 2.97 -4.79 2.73; F(l) 3.32 0.72 2.44"}}, "doubts": ["Some of these results are doubtful; see the notes after them."], "notes_on_the_results": {"doubts": ["SiH2I2* has a pose 0.11 eV lower in rev-vdW-DF2 that counts as broken, though its Si–I distance is only 3.25 Å, so its energy depends on where a bond is taken to end.", "In rev-vdW-DF2 2 of 6 starts of SiH2I2* didn't stay as they were. The lowest of those became SiH2I* + I*, 0.11 eV below the given state, which may be short-lived.", "On PET-MAD 17 of 56 starts of SiH2I2* broke up, so it may split where it reaches the slab, as most of those starts put it in a ready hole in the layer. Its state is only the lowest that stayed whole.", "In rev-vdW-DF2 2 of 5 starts of SiH2I2* on the clean face didn't stay as they were. The lowest of those became SiHI2* + H*, 0.02 eV below the given state, which may be short-lived.", "On PET-MAD 56 of 112 starts of SiH2I2* on the clean face broke up, so it may split as it lands. Its state is only the lowest that stayed whole.", "SiH2I* on the clean face has a pose 0.11 eV lower in rev-vdW-DF2 that counts as broken, though its Si–I distance is only 3.35 Å, so its energy depends on where a bond is taken to end.", "In rev-vdW-DF2 1 of 6 starts of SiH2I* on the clean face didn't stay as they were. The lowest of those became SiH2* + I*, 0.11 eV below the given state, which may be short-lived."]}, "run_times": ["a search for a fragment's layers with the learned potential PET-MAD (120 atoms): 4,139 s on 16 vCPUs (AMD EPYC).", "anneals by molecular dynamics, and relaxations with a learned potential, and not DFT (84 atoms): 119 s on one shared H100.", "relaxations with a learned potential, and not DFT (84 atoms): 1 s on one shared H100.", "rev-vdW-DF2 relaxation of a slab in our DFT code, 5 runs (84 atoms): 105 to 197 s each on 16 vCPUs (AMD EPYC).", "rev-vdW-DF2 single point on a slab in our DFT code, with a search for lower electronic states, 4 runs (84 to 89 atoms): 224 to 655 s each on 16 vCPUs (AMD EPYC, Intel Xeon).", "a search for a fragment's poses with the learned potential PET-MAD (77 atoms): 854 s on 16 vCPUs (Intel Xeon).", "a search for a step's saddles with the learned potential PET-MAD, 2 runs (77 to 89 atoms): 779 to 1,251 s each on 16 vCPUs (AMD EPYC).", "a search for a fragment's poses among spectators with the learned potential PET-MAD (89 atoms): 953 s on 16 vCPUs (AMD EPYC).", "rev-vdW-DF2 search for a saddle and its ends in our DFT code, with the learned potential PET-MAD choosing the steps (89 atoms): 829 s on 16 vCPUs (AMD EPYC).", "r²SCAN+rVV10 single point on a slab in our DFT code, with a search for lower electronic states, 2 runs (84 to 89 atoms): 157 to 162 s each on 16 vCPUs (AMD EPYC).", "optB88-vdW single point on a slab in our DFT code, with a search for lower electronic states, 2 runs (84 to 89 atoms): 78 to 151 s each on 16 vCPUs (Intel Xeon).", "RPBE single point on a slab in our DFT code, with a search for lower electronic states, 2 runs (84 to 89 atoms): 37 to 58 s each on 16 vCPUs (AMD EPYC, Intel Xeon).", "rev-vdW-DF2 force constants of an adsorbate by finite differences in our DFT code (89 atoms): 895 s on 16 vCPUs (Intel Xeon)."]}